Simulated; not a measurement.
{"formula": "YAuGe", "space_group": "P6_3mc", "property": "relaxed structure and ground state", "method": {"name": "r²SCANh", "program": "dft", "in_general": "The crystal is relaxed with density functional theory in a plane-wave PAW code, using r²SCANh, a hybrid of r²SCAN with a tenth of exact exchange, with spin. DFT starts from a learned potential's guess (PET-MAD or PET-OMat) where that lies near the starting structure, and from the starting structure too where the guess goes far. A few collinear magnetic orders are tried wherever a moment survives, and the relaxation keeps the starting symmetry unless such an order lowers it. All this is at 0 K, for perfectly ordered crystals, without zero-point energy, spin–orbit coupling, a Hubbard U or long-range dispersion forces. Here r²SCAN relaxes each crystal first and searches its magnetic orders. r²SCANh then relaxes it again on a coarser k-mesh, and its energy is corrected to the usual mesh by the change that r²SCAN shows between the two. That leaves an error of about 2 meV per atom in an insulator, and up to 20 in a metal. Where both functionals give a crystal no moments and a gap of over 0.15 eV, and r²SCAN shows that the coarser mesh displaces its structure, that is corrected in the same way."}, "notes": ["r²SCANh began from r²SCAN's result, and ran on a coarser k-mesh. Its energy is corrected to the usual mesh by the change that r²SCAN shows between the two, which in a metal leaves it uncertain by 5 to 20 meV per atom."], "structure": {"cell": {"a": 4.416, "c": 7.394}, "sites": [["Y", "2a", 0, 0, 0], ["Au", "2b", "1/3", "2/3", 0.2168], ["Ge", "2b", "1/3", "2/3", 0.7931]], "relaxed_in": "r²SCANh", "starting_structure": "a measured one from the Crystallography Open Database", "before_relaxation": {"space_group": "P6_3mc", "cell": {"a": 4.41, "c": 7.309}, "sites": [["Y", "2a", 0, 0, 0], ["Au", "2b", "1/3", "2/3", 0.2159], ["Ge", "2b", "1/3", "2/3", 0.7909]]}}, "values": {"volume_Å3_per_atom": 20.82, "density_g_per_cm3": 9.53, "formation_energy_eV_per_atom": -0.942, "band_gap_eV": 0.0, "magnetic_order": "none"}, "measured": ["Measured at an unlisted temperature: a = 4.410 Å and c = 7.309 Å (Schnelle et al., Journal of Physics Condensed Matter, 1997; COD 1510171). The relaxed volume is 1.4% larger. In the measured cell, the relaxed fractional coordinates put every atom within 0.01 Å of its measured place."], "notes_on_the_results": {"notes": ["Relaxed YAuGe: space group P6_3mc, 6 atoms in the primitive cell, 20.82 Å³ per atom, 9.53 g/cm³", "Neighbours: Y has 6 Ge (3 at 2.97 and 3 at 3.35 Å), 6 Au (3 at 3.01 and 3 at 3.30 Å) and 2 Y at 3.70 Å. Au has 4 Ge (3 at 2.61 and 1 at 3.13 Å) and 6 Y (3 at 3.01 and 3 at 3.30 Å). Ge has 4 Au (3 at 2.61 and 1 at 3.13 Å) and 6 Y (3 at 2.97 and 3 at 3.35 Å).", "Formation energy: −0.942 eV per atom, from hcp Y (space group P6_3/mmc, ferromagnetic in the lowest state that our search found in r²SCANh, unlike the real metal; the moments lower it by about 75 meV per atom), fcc Au (space group Fm-3m) and Ge (space group Fd-3m).", "Magnetism: no moments. No lower state with moments came from a search in r²SCAN.", "r²SCAN had relaxed the crystal to 20.93 Å³ per atom.", "Band gap (r²SCANh): none, so it is a metal."]}, "run_times": {"this_calculation": ["r²SCAN single point, 7 runs (6 atoms): from 8 s (320 k-points, light settings) to 18 s (847 k-points) on 4 vCPUs, summing to 88 s.", "r²SCAN relaxation (6 atoms, 405 k-points, 6 steps): 20 s on 4 vCPUs (AMD EPYC).", "r²SCANh relaxation (6 atoms, 144 k-points, 4 steps): 1.8 min on 16 vCPUs (AMD EPYC).", "Together these used 35 vCPU-minutes."]}}